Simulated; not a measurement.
{"formula": "Tl5NpO6", "space_group": "C2/m", "property": "orbital make-up of the electronic states", "method": {"name": "r²SCAN, with Löwdin's projections of the states", "program": "our DFT code", "known_error": "In our tests on 61 crystals, our DFT code and VASP agreed within 0.05 eV on a centre and 1 point on a share nine times in ten, but another choice of orbitals often changes a share by 10 to 60% of itself, and typically moves a centre by 0.1 eV, or by 0.3 for an early metal's d and 0.7 for a metal's p."}, "notes": ["Our DFT code projects the states on free atoms' orbitals, made orthogonal by Löwdin's method, and our own script averages over energy, so counts and shares are approximate.", "A shell's centre is the mean energy of the middle 80% of its filled states, over all its element's atoms, and its marks are the means around their 10% and 90% points. Its count includes its share of the bonds, so a formally empty shell has one too.", "What a shell has below the lowest energy that is counted, as in the 2s bands of N, O and F, is left out, so its count can be short.", "Energies are from the valence-band top, and states are counted down to −12 eV, or −17 for Tl 6s. A shell may have gaps between its marks, so its centre is a mean and needn't be a level. Weight in a distant band can pull a mark far out, and the centre too.", "In reality the 5f states of Np are much changed by spin–orbit coupling and by correlation, which are left out, so their figures are only a rough guide.", "The shares of the highest filled and the lowest empty state are means over any states that are degenerate with them. Those within 0.3 eV can differ, since a flatter band nearby can outweigh that state.", "The rest of the states lies in shells that aren't named, such as most elements' outer s, or in no orbital, as between the atoms. Most metals' empty p shells aren't projected on, so their neighbours' counts and shares take in part of that weight.", "The d shell of Np is wide enough to take in part of the neighbours' states, so its weight in the filled states can be too high.", "These states are calculated without spin–orbit coupling, which would split Tl 6p.", "The remaining notes are on the crystal's structure and ground state.", "Where empty 5f levels set the gap, that in r²SCAN can be far narrower than a hybrid functional's, and we haven't tested it against measurement.", "With spin–orbit coupling a gap in r²SCAN is usually too narrow, so it needn't be nearer the real one than the gap without."], "structure": {"cell": {"a": 6.759, "b": 11.579, "c": 6.356, "beta": 108.58}, "sites": [["Tl", "2a", 0, 0, 0], ["Tl", "4g", 0, 0.3398, 0], ["Tl", "4h", 0, 0.1667, 0.5], ["Np", "2d", 0, 0.5, 0.5], ["O", "4i", 0.3304, 0, 0.732], ["O", "8j", 0.1859, 0.3796, 0.6788]], "relaxed_in": "r²SCAN", "starting_structure": "a calculated one from the Alexandria database"}, "values": {"filled_shells": {"Tl 6s": {"electrons_per_atom": 1.7, "centre_eV": -3.47, "lower_mark_eV": -5.7, "upper_mark_eV": -0.7}, "Tl 6p": {"electrons_per_atom": 0.7, "centre_eV": -3.11, "lower_mark_eV": -5.6, "upper_mark_eV": -1.0}, "Np 6d": {"electrons_per_atom": 1.8, "centre_eV": -3.97, "lower_mark_eV": -5.6, "upper_mark_eV": -1.7}, "Np 5f": {"electrons_per_atom": 3.5, "centre_eV": -2.04, "lower_mark_eV": -3.7, "upper_mark_eV": -0.8}, "O 2p": {"electrons_per_atom": 4.6, "centre_eV": -2.26, "lower_mark_eV": -4.6, "upper_mark_eV": -0.8}}, "shares_within_0.3_eV_of_the_valence_band_top_percent": {"O 2p": 56, "Tl 6s": 28, "Np 5f": 6, "Tl 6p": 5, "Np 6d": 1, "the rest": 4}, "shares_within_0.3_eV_of_the_conduction_band_bottom_percent": {"Np 5f": 98, "Tl 6p": 1}, "shares_of_the_highest_filled_state_percent": {"O 2p": 55, "Tl 6s": 29, "Np 5f": 10, "Tl 6p": 4, "the rest": 3}, "shares_of_the_lowest_empty_state_percent": {"Np 5f": 95, "Tl 6p": 3, "O 2p": 1, "the rest": 1}}, "ground_state": {"method": "r²SCAN", "program": "our DFT code", "energy_above_hull_meV_per_atom": 60, "magnetic_order": "none"}, "run_times": {"this_property": ["Our DFT code, r²SCAN single point with density of states (12 atoms, 5×5×5 k-mesh, 900-point k-mesh for the density of states): 35 s on 16 vCPUs (Intel Xeon)."]}}